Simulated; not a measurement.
{"formula": "Zn3P2S8", "space_group": "P-4n2", "property": "Bader charges", "method": {"name": "r²SCAN, with Bader's analysis of the density", "program": "our DFT code", "known_error": "In our tests on over 100 crystals, our DFT code's and VASP's mean charges of an element differed by 0.01 e in the median, and by about 0.3 e at most, in perchlorates, where our DFT code's match a calculation with all the electrons."}, "notes": ["A Bader charge is not an oxidation state: in a salt it's usually smaller, and in an alloy it also counts how the atoms share the space.", "Our own script averages the atoms' charges, and gives any maximum of the density on a bond between two like atoms of a non-metal or metalloid to those atoms.", "The remaining notes are on the crystal's structure and ground state.", "The gap in r²SCAN is typically 20 to 30% too narrow, by our tests."], "structure": {"cell": {"a": 7.833, "c": 9.096}, "sites": [["Zn", "2a", 0, 0, 0], ["Zn", "4h", 0, 0.5, 0.0154], ["P", "4f", 0.2423, 0.2577, 0.25], ["S", "8i", 0.0235, 0.7485, 0.8622], ["S", "8i", 0.0312, 0.237, 0.3749]], "relaxed_in": "r²SCAN", "starting_structure": "a measured one from the Crystallography Open Database"}, "values": {"mean_charges_e": {"Zn": 0.97, "P": 1.57, "S": -0.76}, "mean_basin_volumes_Å3": {"Zn": 13.2, "P": 10.3, "S": 27.3}}, "ground_state": {"method": "r²SCAN", "program": "our DFT code", "energy_above_hull_meV_per_atom": 0, "magnetic_order": "none"}, "run_times": {"this_property": ["Our DFT code, r²SCAN single point with Bader charges (26 atoms, 64 k-points): 39 s on 4 vCPUs (AMD EPYC)."]}}